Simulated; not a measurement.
{"formula": "Sr6Y2Ga4O15", "space_group": "C2", "property": "point defect", "of": {"defect": "interstitial H"}, "method": {"name": "r²SCAN supercell at one k-point, searched from several starting structures in PBEsol, corrected for its size, and set against HSE06's band edges", "program": "VASP 6.6.1, with our DFT code for the band edges and the permittivity, and pydefect 0.10.1 for the correction", "known_error": "Hydrogen's levels were 0.07 eV from measured ones on average in eight semiconductors, though in wide gaps it came out deep where a shallow state is also seen; formation energies were 0.5 eV off for Schottky and Frenkel pairs, nearly all in halides, and a like calculation of neutral oxygen vacancies was 0.8 eV off."}, "notes": ["Charges from +1 to −1 were calculated, in a supercell of 81 atoms whose images lie 9.7 Å apart. There, at one mean-value k-point, away from Γ, VASP relaxed eleven defect structures with PBEsol, and then, with r²SCAN, the best at each charge that the defect held. A relaxation stops, often at its first step in the second functional, once it is predicted to gain under 4 meV more in the first or 8 meV in the second, and that gain is counted. One that runs out of steps may have up to 50 meV left. The size correction (after Kumagai and Oba) uses a static permittivity of 14 to 26 by axis.", "Only its likeliest places were calculated, so a lower one may have been missed. Only the nearest neighbours are listed, so longer bonds may be left out. HSE06 often makes so wide a gap too narrow, by a few tenths of an eV or, in the widest, by over 2 eV, so levels may lie further from one edge or both than is given, and one just inside the true gap may be missed. The edges' error also passes into the formation energies of charged states, and of those with a shallow or localised carrier.", "The remaining notes are on the crystal's structure and ground state.", "The gap in r²SCAN is typically 20 to 30% too narrow, by our tests."], "caution": "Some of these results are doubtful; see the notes after them.", "structure": {"cell": {"a": 17.705, "b": 5.808, "c": 7.825, "beta": 90.61}, "sites": [["Sr", "2a", 0, 0, 0], ["Sr", "2b", 0, 0.9406, 0.5], ["Sr", "4c", 0.1581, 0.5839, 0.97], ["Sr", "4c", 0.1764, 0.562, 0.503], ["Y", "4c", 0.1569, 0.0553, 0.2458], ["Ga", "4c", 0.0124, 0.51, 0.2348], ["Ga", "4c", 0.1898, 0.0695, 0.7585], ["O", "2a", 0, 0.5402, 0], ["O", "4c", 0.0404, 0.2116, 0.2696], ["O", "4c", 0.0738, 0.6372, 0.6862], ["O", "4c", 0.0919, 0.718, 0.2659], ["O", "4c", 0.1356, 0.0378, 0.9558], ["O", "4c", 0.1631, 0.0563, 0.5302], ["O", "4c", 0.2331, 0.3515, 0.2222], ["O", "4c", 0.2378, 0.3517, 0.7705]], "relaxed_in": "r²SCAN", "starting_structure": "a guess, made by putting other elements into another crystal's structure, and relaxing or resizing it with learned potentials"}, "values": {"host_band_gap_eV": 5.23, "stable_charges": [1, -1], "transition_levels": [{"charges": "+1/-1", "above_valence_band_eV": 3.69, "below_conduction_band_eV": 1.55}], "formation_energy_with_fermi_level_at_valence_band_top_eV": {"+1": -2.44, "-1": 4.94}, "formation_energy_with_fermi_level_in_mid_gap_eV": 0.18, "growth_for_these_energies": {"favours_the_defect": "most", "chemical_potentials_from_elements_at_0_K_eV": {"H": -0.71}, "in_equilibrium_with": ["H₂ gas at 1000 K and 1 bar"]}}, "ground_state": {"method": "r²SCAN", "program": "our DFT code", "energy_above_hull_meV_per_atom": 0, "magnetic_order": "none"}, "notes_on_the_results": {"notes": ["Aligned by the mean electrostatic potential, HSE06's valence-band top lies 0.77 eV below r²SCAN's, and its conduction-band bottom 0.23 eV above r²SCAN's, whose gap is 4.23 eV with the supercell's settings. Unless it is said below, a deep level stays put while those edges move, so its depth changes by that edge's shift.", "The level (+1/−1) takes more than one electron at once (negative U), and there the charge 0 lies 0.61 eV higher with its electron self-trapped (and its self-interaction taken out).", "At a charge of +1, it has 1 O at 0.98 Å. At a charge of −1, it has 2 Ga at 1.92 to 2.02 Å and 2 Sr at 2.64 to 2.78 Å.", "At a charge of −1 at least one starting structure didn't settle, or rearranged the whole cell, and is left out.", "These further numbers aren't settled. The distortion that traps the electron costs 1.91 eV, so that its light would peak at 2.39 eV.", "With the Fermi level at the valence-band top, the formation energy is 1.86 eV at a charge of 0. By these runs that charge is never stable.", "H₂ is taken as no richer than at 1000 K and 1 bar, and all else is at 0 K. Steam and hydrogen's other gaseous compounds are counted only as solids at 0 K, so in a crystal that hydrogen reduces easily the true formation energy is higher. With the Fermi level less than 2.44 eV above the valence-band top, or less than 0.29 eV below the conduction-band bottom, its energy is below zero, so it would form until it had pushed the Fermi level back."]}, "run_times": {"this_property": ["Our DFT code, r²SCAN single point (27 atoms, 24 k-points): 29 s on 4 vCPUs (AMD EPYC).", "Our DFT code, HSE06 single point with band energies (27 atoms, 15 k-points, bands at 2 k-points): 1.8 min on 16 vCPUs (AMD EPYC).", "Our DFT code, r²SCAN single point with band energies (27 atoms, 50 k-points, bands at 4 k-points): 13 s on 16 vCPUs (AMD EPYC).", "Our DFT code, r²SCAN DFPT Γ-point phonons, permittivity and Born charges with their ground state (27 atoms, 24 k-points, further k-points of its own for the field's response): 2.1 min on 16 vCPUs (AMD EPYC).", "pydefect, finite-size charge corrections, 17 runs: 2 to 4 s each on 4 vCPUs (AMD EPYC), summing to 46 s.", "Its runs, timed or not, include those on the perfect crystal, and any on an element, but not those behind its hull of competing phases."]}}